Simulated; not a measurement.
{"formula": "RhSb", "space_group": "P6_3/mmc", "property": "electric field gradients and quadrupole couplings", "method": {"name": "r²SCAN", "program": "dft", "known_error": "In our tests on 74 crystals, 83 quadrupole couplings of various elements lay typically 10% from the measured ones, and within 25% four times in five, though small ones can be far off."}, "notes": ["The gradients are for atoms at rest. Vzz is the tensor's principal value of largest size. A coupling is the size of eQVzz/h, for the isotope's tabulated quadrupole moment Q (Stone, IAEA, INDC(NDS)-0833, 2021).", "Spin–orbit coupling is left out, which can move the gradients at and beside Sb. In our tests it moved some heavy elements' by next to nothing, and Bi's in Bi₂Se₃ by over half."], "caution": "Some of these results are doubtful; see the notes after them.", "values": {"sites": {"Rh": {"Vzz_1e21_V_per_m2": -3.64, "asymmetry": 0.0}, "Sb": {"Vzz_1e21_V_per_m2": 9.68, "asymmetry": 0.0, "Vzz_axis": "along c", "isotope": "121Sb", "quadrupole_coupling_size_MHz": 127, "highest_NQR_line_MHz": 38.1}}}, "structure": {"cell": {"a": 3.982, "c": 5.583}, "sites": [["Rh", "2a", 0, 0, 0], ["Sb", "2c", "1/3", "2/3", 0.25]], "relaxed_in": "r²SCAN", "starting_structure": "a calculated one from the Open Quantum Materials Database"}, "ground_state": {"method": "r²SCAN", "program": "dft", "energy_above_hull_meV_per_atom": 8, "magnetic_order": "none"}, "notes_on_the_results": {"notes": ["By Löwdin's projections, Sb's p orbital along the axis of Vzz holds 1.03 electrons, and the two across it 1.09 each on average. These counts move charge from anions to cations, so they compare only between sites with like neighbours, and to about 0.03 electron. In our tests an imbalance of under 0.2 electron followed the gradient poorly.", "At Rh, a coarser mesh of k-points may change the gradient by up to a quarter, or by 0.04 × 10²¹ V/m² where it is small.", "The remaining notes are on the crystal's structure and ground state.", "The crystal lies 8 meV per atom above another structure of this formula, a measured one (COD 9009911) in space group Pnma."]}, "run_times": {"this_property": ["r²SCAN single point with electric field gradients (4 atoms, 15,680 k-points): 13 s on 16 vCPUs (AMD EPYC).", "r²SCAN single point with electric field gradients (4 atoms, 6,615 k-points): 21 s on 4 vCPUs (AMD EPYC).", "r²SCAN single point (4 atoms, 3,468 k-points): 18 s on 4 vCPUs (AMD EPYC).", "Together these used 6.1 vCPU-minutes."]}}